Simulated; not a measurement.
{"series": "A molecule breaks one of a surface atom's bonds (the proton's relay: H₂O; the surface: Si(100)-(2×1), with one NH₂ and one H on each dimer, and every NH₂ on the same side of the row; the site: 1; the bond: to *SiH (a dimer bond); the atom's end groups: (NH₂); the atom's bonds to the solid: 3)", "what_changes": "the etchant", "about": "These values are gathered from the members' own records, and the series may have further members that aren't given here. A pair of members is compared in the methods that have both. The methods disagree on it if two put it in opposite orders, each by more than any stated margin, and it's otherwise too close to tell if one is within that margin. Signs are counted likewise. A percentage is null where the mean size is within the margin. Agreement between methods doesn't show that they're right.", "quantities": [{"quantity": "the largest rise on the whole way from the reactants to the products, any desorption included, in eV", "methods_and_checks": [{"for": ["HF"], "about": "Plane-wave PAW DFT on slabs in VASP 6.6.1, with no zero-point terms. A learned potential proposed the structures, r²SCAN+rVV10 converged them, and any other method is a single point on those. Where 17 saddles from the same search were set against experiments, mostly for small molecules on silicon and metals, r²SCAN+rVV10's energy from the gas was off by 0.38 eV on average (70% of their mean size), and too low in 16. Against seven measured activation energies of eliminations from silanes, halodisilanes and germanes in the gas, r²SCAN+rVV10 with zero-point terms was off by 0.18 eV on average (8%), and missed our mark on the changes between like reactions (0.28 eV off, or about 100% of their mean size). On those molecules ωB97M-V (7%) and CCSD(T) (5%) met our marks. The highest step of one atom's removal didn't predict the measured activation energies of eight whole etches of Si and SiO₂, and missed our mark. Three of those, all by halogens or their atoms, had a stage for which no path to a stable product was found, and the other five were off by 0.8 eV on average (about 80%). These checks, and any counts of repeated searches, are from calculations in our DFT code, another code. The quickest 26 of 28 steps that were searched afresh in both codes had the same sort of outcome, though in one a search found only a part of the path. Their r²SCAN+rVV10 barriers and other energies differed by a mean 0.018 eV (under 2%), and by at most 0.05 eV but for two reaction energies (0.13 and 0.28 eV), whose searches probably found different products. The other 2 weren't compared. RPBE has no dispersion term, so can put a state that dispersion binds, as it does a large adsorbed molecule, far too high. The methods' agreement is therefore also counted without it. A value “on a cluster” is a hybrid's on the slab, corrected to the named method on a cluster that is cut from it, and so isn't independent of that hybrid's."}, {"for": ["H₂O"], "about": "Plane-wave PAW DFT on slabs in VASP 6.6.1, with no zero-point terms. A learned potential proposed the structures, r²SCAN+rVV10 converged them, and any other method is a single point on those. Where 17 saddles from the same search were set against experiments, mostly for small molecules on silicon and metals, r²SCAN+rVV10's energy from the gas was off by 0.38 eV on average (70% of their mean size), and too low in 16. Against seven measured activation energies of eliminations from silanes, halodisilanes and germanes in the gas, r²SCAN+rVV10 with zero-point terms was off by 0.18 eV on average (8%), and missed our mark on the changes between like reactions (0.28 eV off, or about 100% of their mean size). On those molecules ωB97M-V (7%) and CCSD(T) (5%) met our marks. The highest step of one atom's removal didn't predict the measured activation energies of eight whole etches of Si and SiO₂, and missed our mark. Three of those, all by halogens or their atoms, had a stage for which no path to a stable product was found, and the other five were off by 0.8 eV on average (about 80%). These checks, and any counts of repeated searches, are from calculations in our DFT code, another code. The quickest 26 of 28 steps that were searched afresh in both codes had the same sort of outcome, though in one a search found only a part of the path. Their r²SCAN+rVV10 barriers and other energies differed by a mean 0.018 eV (under 2%), and by at most 0.05 eV but for two reaction energies (0.13 and 0.28 eV), whose searches probably found different products. The other 2 weren't compared. RPBE has no dispersion term, so can put a state that dispersion binds, as it does a large adsorbed molecule, far too high. The methods' agreement is therefore also counted without it."}], "members": [{"member": "HF", "note": "Its own record lists a doubt. It includes the relay's own desorption. A proton is held on the way by the surface's own N, so the surface helps this path as a base or a relay would. The relay gives its proton to the NH₂ on the reacting atom itself, which delivers it after the bond has parted, without the relay. The F first binds to a neighbouring Si, and moves over from there. ", "r²SCAN+rVV10": 0.5, "HSE06-D3(BJ)": 0.52, "rev-vdW-DF2": 0.49, "RPBE": 0.52}, {"member": "H₂O", "note": "A proton is held on the way by the surface's own N, so the surface helps this path as a base or a relay would. ", "r²SCAN+rVV10": 1.16, "HSE06-D3(BJ)": 1.35, "rev-vdW-DF2": 1.09, "RPBE": 1.43}], "agreement": {"margin": 0.03, "all methods but RPBE": {"on_each_member's_sign": {"agree": 2, "disagree": 0}, "on_each_pair's_order": {"agree": 1, "disagree": 0}}, "all methods": {"on_each_member's_sign": {"agree": 2, "disagree": 0}, "on_each_pair's_order": {"agree": 1, "disagree": 0}}, "HSE06-D3(BJ) against r²SCAN+rVV10": {"on_each_member's_sign": {"agree": 2, "disagree": 0}, "on_each_pair's_order": {"agree": 1, "disagree": 0}, "mean_difference": 0.105, "mean_absolute_difference_as_percent_of_the_mean_size": 12.7, "mean_absolute_difference_in_changes_between_members_as_percent_of_their_mean_size": 25.8}, "rev-vdW-DF2 against r²SCAN+rVV10": {"on_each_member's_sign": {"agree": 2, "disagree": 0}, "on_each_pair's_order": {"agree": 1, "disagree": 0}, "mean_difference": -0.04, "mean_absolute_difference_as_percent_of_the_mean_size": 4.8, "mean_absolute_difference_in_changes_between_members_as_percent_of_their_mean_size": 9.1}, "RPBE against r²SCAN+rVV10": {"on_each_member's_sign": {"agree": 2, "disagree": 0}, "on_each_pair's_order": {"agree": 1, "disagree": 0}, "mean_difference": 0.145, "mean_absolute_difference_as_percent_of_the_mean_size": 17.5, "mean_absolute_difference_in_changes_between_members_as_percent_of_their_mean_size": 37.9}}}, {"quantity": "the adsorption energy, in eV", "methods_and_checks": [{"for": ["HF"], "about": "Plane-wave PAW DFT on slabs in VASP 6.6.1, with no zero-point terms. A learned potential proposed the structures, r²SCAN+rVV10 converged them, and any other method is a single point on those. Where 17 saddles from the same search were set against experiments, mostly for small molecules on silicon and metals, r²SCAN+rVV10's energy from the gas was off by 0.38 eV on average (70% of their mean size), and too low in 16. Against seven measured activation energies of eliminations from silanes, halodisilanes and germanes in the gas, r²SCAN+rVV10 with zero-point terms was off by 0.18 eV on average (8%), and missed our mark on the changes between like reactions (0.28 eV off, or about 100% of their mean size). On those molecules ωB97M-V (7%) and CCSD(T) (5%) met our marks. The highest step of one atom's removal didn't predict the measured activation energies of eight whole etches of Si and SiO₂, and missed our mark. Three of those, all by halogens or their atoms, had a stage for which no path to a stable product was found, and the other five were off by 0.8 eV on average (about 80%). These checks, and any counts of repeated searches, are from calculations in our DFT code, another code. The quickest 26 of 28 steps that were searched afresh in both codes had the same sort of outcome, though in one a search found only a part of the path. Their r²SCAN+rVV10 barriers and other energies differed by a mean 0.018 eV (under 2%), and by at most 0.05 eV but for two reaction energies (0.13 and 0.28 eV), whose searches probably found different products. The other 2 weren't compared. RPBE has no dispersion term, so can put a state that dispersion binds, as it does a large adsorbed molecule, far too high. The methods' agreement is therefore also counted without it. A value “on a cluster” is a hybrid's on the slab, corrected to the named method on a cluster that is cut from it, and so isn't independent of that hybrid's."}, {"for": ["H₂O"], "about": "Plane-wave PAW DFT on slabs in VASP 6.6.1, with no zero-point terms. A learned potential proposed the structures, r²SCAN+rVV10 converged them, and any other method is a single point on those. Where 17 saddles from the same search were set against experiments, mostly for small molecules on silicon and metals, r²SCAN+rVV10's energy from the gas was off by 0.38 eV on average (70% of their mean size), and too low in 16. Against seven measured activation energies of eliminations from silanes, halodisilanes and germanes in the gas, r²SCAN+rVV10 with zero-point terms was off by 0.18 eV on average (8%), and missed our mark on the changes between like reactions (0.28 eV off, or about 100% of their mean size). On those molecules ωB97M-V (7%) and CCSD(T) (5%) met our marks. The highest step of one atom's removal didn't predict the measured activation energies of eight whole etches of Si and SiO₂, and missed our mark. Three of those, all by halogens or their atoms, had a stage for which no path to a stable product was found, and the other five were off by 0.8 eV on average (about 80%). These checks, and any counts of repeated searches, are from calculations in our DFT code, another code. The quickest 26 of 28 steps that were searched afresh in both codes had the same sort of outcome, though in one a search found only a part of the path. Their r²SCAN+rVV10 barriers and other energies differed by a mean 0.018 eV (under 2%), and by at most 0.05 eV but for two reaction energies (0.13 and 0.28 eV), whose searches probably found different products. The other 2 weren't compared. RPBE has no dispersion term, so can put a state that dispersion binds, as it does a large adsorbed molecule, far too high. The methods' agreement is therefore also counted without it."}], "members": [{"member": "HF", "note": "Its own record lists a doubt.", "r²SCAN+rVV10": -1.44, "HSE06-D3(BJ)": -1.33, "rev-vdW-DF2": -1.37, "RPBE": -0.6, "ωB97M-V on a cluster": -1.28}, {"member": "H₂O", "r²SCAN+rVV10": -1.16, "HSE06-D3(BJ)": -1.09, "rev-vdW-DF2": -1.1, "RPBE": -0.36}], "agreement": {"margin": 0.03, "all methods but RPBE and ωB97M-V on a cluster": {"on_each_member's_sign": {"agree": 2, "disagree": 0}, "on_each_pair's_order": {"agree": 1, "disagree": 0}}, "all methods": {"on_each_member's_sign": {"agree": 2, "disagree": 0}, "on_each_pair's_order": {"agree": 1, "disagree": 0}}, "HSE06-D3(BJ) against r²SCAN+rVV10": {"on_each_member's_sign": {"agree": 2, "disagree": 0}, "on_each_pair's_order": {"agree": 1, "disagree": 0}, "mean_difference": 0.09, "mean_absolute_difference_as_percent_of_the_mean_size": 6.9, "mean_absolute_difference_in_changes_between_members_as_percent_of_their_mean_size": 14.3}, "rev-vdW-DF2 against r²SCAN+rVV10": {"on_each_member's_sign": {"agree": 2, "disagree": 0}, "on_each_pair's_order": {"agree": 1, "disagree": 0}, "mean_difference": 0.065, "mean_absolute_difference_as_percent_of_the_mean_size": 5.0, "mean_absolute_difference_in_changes_between_members_as_percent_of_their_mean_size": 3.6}, "RPBE against r²SCAN+rVV10": {"on_each_member's_sign": {"agree": 2, "disagree": 0}, "on_each_pair's_order": {"agree": 1, "disagree": 0}, "mean_difference": 0.82, "mean_absolute_difference_as_percent_of_the_mean_size": 63.1, "mean_absolute_difference_in_changes_between_members_as_percent_of_their_mean_size": 14.3}}}, {"quantity": "the reaction energy, in eV", "methods_and_checks": [{"for": ["HF"], "about": "Plane-wave PAW DFT on slabs in VASP 6.6.1, with no zero-point terms. A learned potential proposed the structures, r²SCAN+rVV10 converged them, and any other method is a single point on those. Where 17 saddles from the same search were set against experiments, mostly for small molecules on silicon and metals, r²SCAN+rVV10's energy from the gas was off by 0.38 eV on average (70% of their mean size), and too low in 16. Against seven measured activation energies of eliminations from silanes, halodisilanes and germanes in the gas, r²SCAN+rVV10 with zero-point terms was off by 0.18 eV on average (8%), and missed our mark on the changes between like reactions (0.28 eV off, or about 100% of their mean size). On those molecules ωB97M-V (7%) and CCSD(T) (5%) met our marks. The highest step of one atom's removal didn't predict the measured activation energies of eight whole etches of Si and SiO₂, and missed our mark. Three of those, all by halogens or their atoms, had a stage for which no path to a stable product was found, and the other five were off by 0.8 eV on average (about 80%). These checks, and any counts of repeated searches, are from calculations in our DFT code, another code. The quickest 26 of 28 steps that were searched afresh in both codes had the same sort of outcome, though in one a search found only a part of the path. Their r²SCAN+rVV10 barriers and other energies differed by a mean 0.018 eV (under 2%), and by at most 0.05 eV but for two reaction energies (0.13 and 0.28 eV), whose searches probably found different products. The other 2 weren't compared. RPBE has no dispersion term, so can put a state that dispersion binds, as it does a large adsorbed molecule, far too high. The methods' agreement is therefore also counted without it. A value “on a cluster” is a hybrid's on the slab, corrected to the named method on a cluster that is cut from it, and so isn't independent of that hybrid's."}, {"for": ["H₂O"], "about": "Plane-wave PAW DFT on slabs in VASP 6.6.1, with no zero-point terms. A learned potential proposed the structures, r²SCAN+rVV10 converged them, and any other method is a single point on those. Where 17 saddles from the same search were set against experiments, mostly for small molecules on silicon and metals, r²SCAN+rVV10's energy from the gas was off by 0.38 eV on average (70% of their mean size), and too low in 16. Against seven measured activation energies of eliminations from silanes, halodisilanes and germanes in the gas, r²SCAN+rVV10 with zero-point terms was off by 0.18 eV on average (8%), and missed our mark on the changes between like reactions (0.28 eV off, or about 100% of their mean size). On those molecules ωB97M-V (7%) and CCSD(T) (5%) met our marks. The highest step of one atom's removal didn't predict the measured activation energies of eight whole etches of Si and SiO₂, and missed our mark. Three of those, all by halogens or their atoms, had a stage for which no path to a stable product was found, and the other five were off by 0.8 eV on average (about 80%). These checks, and any counts of repeated searches, are from calculations in our DFT code, another code. The quickest 26 of 28 steps that were searched afresh in both codes had the same sort of outcome, though in one a search found only a part of the path. Their r²SCAN+rVV10 barriers and other energies differed by a mean 0.018 eV (under 2%), and by at most 0.05 eV but for two reaction energies (0.13 and 0.28 eV), whose searches probably found different products. The other 2 weren't compared. RPBE has no dispersion term, so can put a state that dispersion binds, as it does a large adsorbed molecule, far too high. The methods' agreement is therefore also counted without it."}], "members": [{"member": "HF", "note": "Its own record lists a doubt. It's to the lowest product found. The path's own is -1.54 eV in r²SCAN+rVV10.", "r²SCAN+rVV10": -1.57, "HSE06-D3(BJ)": -1.38, "rev-vdW-DF2": -1.4, "RPBE": -0.84}, {"member": "H₂O", "r²SCAN+rVV10": -1.05, "HSE06-D3(BJ)": -0.9, "rev-vdW-DF2": -0.9, "RPBE": -0.25}], "agreement": {"margin": 0.03, "all methods but RPBE": {"on_each_member's_sign": {"agree": 2, "disagree": 0}, "on_each_pair's_order": {"agree": 1, "disagree": 0}}, "all methods": {"on_each_member's_sign": {"agree": 2, "disagree": 0}, "on_each_pair's_order": {"agree": 1, "disagree": 0}}, "HSE06-D3(BJ) against r²SCAN+rVV10": {"on_each_member's_sign": {"agree": 2, "disagree": 0}, "on_each_pair's_order": {"agree": 1, "disagree": 0}, "mean_difference": 0.17, "mean_absolute_difference_as_percent_of_the_mean_size": 13.0, "mean_absolute_difference_in_changes_between_members_as_percent_of_their_mean_size": 7.7}, "rev-vdW-DF2 against r²SCAN+rVV10": {"on_each_member's_sign": {"agree": 2, "disagree": 0}, "on_each_pair's_order": {"agree": 1, "disagree": 0}, "mean_difference": 0.16, "mean_absolute_difference_as_percent_of_the_mean_size": 12.2, "mean_absolute_difference_in_changes_between_members_as_percent_of_their_mean_size": 3.8}, "RPBE against r²SCAN+rVV10": {"on_each_member's_sign": {"agree": 2, "disagree": 0}, "on_each_pair's_order": {"agree": 1, "disagree": 0}, "mean_difference": 0.765, "mean_absolute_difference_as_percent_of_the_mean_size": 58.4, "mean_absolute_difference_in_changes_between_members_as_percent_of_their_mean_size": 13.5}}}]}